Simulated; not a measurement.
{"formula": "Cd4TeSe2S", "space_group": "I-42m", "property": "band gap", "method": {"name": "HSE06, without phonons or spin–orbit coupling, but for the values that name the coupling", "program": "dft", "known_error": "In our tests on 150 semiconductors to which it gave 1 to 4 eV, HSE06 missed the measured gap by 0.3 eV on average, and was up to about 1 eV too narrow in ionic ones."}, "notes": ["The change that spin–orbit coupling makes to the gap is from HSE06 made self-consistent with it.", "In our tests on 16 gaps under 4 eV, HSE06 with the coupling was 0.2 eV narrower than measured on average, and it can be 1 eV narrower in an ionic crystal."], "structure": {"cell": {"a": 6.147, "c": 12.244}, "sites": [["Cd", "8i", 0.2318, 0.2318, 0.3734], ["Te", "2a", 0, 0, 0], ["Se", "4d", 0, 0.5, 0.25], ["S", "2b", 0, 0, 0.5]], "relaxed_in": "r²SCAN+rVV10", "starting_structure": "a calculated one from the Alexandria database"}, "values": {"band_gap_eV": 1.56, "gap_type": "direct", "valence_top_at": "Γ", "conduction_bottom_at": "Γ", "least_direct_gap_eV": 1.56, "band_gap_with_spin_orbit_eV": 1.42, "least_direct_gap_with_spin_orbit_eV": 1.42}, "ground_state": {"method": "r²SCAN+rVV10", "program": "dft", "energy_above_hull_meV_per_atom": 11, "band_gap_eV": 1.08, "band_gap_with_spin_orbit_eV": 0.96, "magnetic_order": "none"}, "run_times": {"this_property": ["HSE06 single point, 2 runs (8 atoms): 17 s (16 k-points) and 24 s (75 k-points) on 16 vCPUs.", "HSE06+SOC single point (8 atoms, 16 k-points): 86 s on 16 vCPUs (Intel Xeon).", "Together these used 34 vCPU-minutes."]}}